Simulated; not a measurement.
{"formula": "Zr5Si2Bi", "space_group": "I4/mcm", "property": "orbital make-up of the electronic states", "method": {"name": "r²SCAN, with Löwdin's projections of the states", "program": "our DFT code", "known_error": "In our tests on 61 crystals, our DFT code and VASP agreed within 0.05 eV on a centre and 1 point on a share nine times in ten, but another choice of orbitals often changes a share by 10 to 60% of itself, and typically moves a centre by 0.1 eV, or by 0.3 for an early metal's d and 0.7 for a metal's p."}, "notes": ["Our DFT code projects the states on free atoms' orbitals, made orthogonal by Löwdin's method, and our own script averages over energy, so counts and shares are approximate.", "A shell's centre is the mean energy of the middle 80% of its filled states, over all its element's atoms, and its marks are the means around their 10% and 90% points. Its count includes its share of the bonds, so a formally empty shell has one too.", "Energies are from the Fermi level, and states are counted down to −17 eV. A shell may have gaps between its marks, so its centre is a mean and needn't be a level. Weight in a distant band can pull a mark far out, and the centre too.", "Densities of states are of both spins, and are converged to about 5%, except beside narrow peaks and in dips. Those at the Fermi level are averaged over about 0.1 eV, so beside a steep edge they take in its tail.", "The rest of the states lies in shells that aren't named, such as most elements' outer s, or in no orbital, as between the atoms. Most metals' empty p shells aren't projected on, so their neighbours' counts and shares take in part of that weight.", "These states are calculated without spin–orbit coupling, which would split Bi 6p."], "values": {"filled_shells": {"Zr 4d": {"electrons_per_atom": 3.2, "centre_eV": -1.58, "lower_mark_eV": -5.0, "upper_mark_eV": -0.3}, "Si 3p": {"electrons_per_atom": 2.9, "centre_eV": -2.89, "lower_mark_eV": -5.1, "upper_mark_eV": -1.4}, "Bi 6s": {"electrons_per_atom": 1.5, "centre_eV": -11.68, "lower_mark_eV": -11.9, "upper_mark_eV": -10.4}, "Bi 6p": {"electrons_per_atom": 3.6, "centre_eV": -3.35, "lower_mark_eV": -4.7, "upper_mark_eV": -2.1}}, "states_at_the_fermi_level_per_eV_per_atom": 0.77, "mean_states_per_eV_per_atom_in_ranges_from_the_fermi_level": {"−1.5 to 0 eV": 0.91, "−0.3 to 0 eV": 0.88, "0 to 0.3 eV": 0.61, "0 to 1.5 eV": 0.44}, "shares_at_the_fermi_level_percent": {"Zr 4d": 86, "Si 3p": 5, "Bi 6p": 1, "the rest": 8}, "states_at_the_fermi_level_per_eV_per_atom_of_its_element": {"Zr 4d": 1.05, "Si 3p": 0.14, "Bi 6s": 0.009, "Bi 6p": 0.074}}, "structure": {"cell": {"a": 7.107, "c": 13.085}, "sites": [["Zr", "4c", 0, 0, 0], ["Zr", "16l", 0.1653, 0.6653, 0.1377], ["Si", "8h", 0.3714, 0.8714, 0], ["Bi", "4a", 0, 0, 0.25]], "relaxed_in": "r²SCAN", "starting_structure": "a calculated one from the Alexandria database"}, "ground_state": {"method": "r²SCAN", "program": "our DFT code", "energy_above_hull_meV_per_atom": 0, "magnetic_order": "none"}, "notes_on_the_results": {"notes": ["Within 1.5 eV of the Fermi level the density of states, per eV and atom and averaged over about 0.1 eV, is highest (1.77) at −0.50 eV. It stays above half of that from −0.72 to −0.23 eV. Within 1.5 eV of the Fermi level it is lowest (0.21) at +0.75 eV."]}, "run_times": {"this_property": ["Our DFT code, r²SCAN single point with density of states (16 atoms, 6×6×6 k-mesh, 11×11×11 k-mesh for the density of states): 37 s on 16 vCPUs (AMD EPYC)."]}}